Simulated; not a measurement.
{"step": "NCCN* → 2 CN*", "face": "Ir(111)", "about": "Part of a survey of atoms and small clusters of C, B, Si and P, some with N or O, which a precursor or co-reactant might leave in the thermal atomic layer deposition of Ir on itself. The slab was cut from the crystal at rev-vdW-DF2's lattice (a = 3.859 Å), and is 11.1 Å thick, with its lowest 67% of atoms held. In rev-vdW-DF2's tests of this slab with Cl, CO and an adatom, a finer k-mesh than the energies' moved an energy of adsorption by up to 0.02 eV (1.0%), a wider cell (where the site was the same) by 0.05 eV (2.3%), and more held layers by 0.06 eV (2.9%), where the percentages are of those energies' mean size.", "method": "Plane-wave PAW DFT in our DFT code. rev-vdW-DF2 made the structures and vibrations, from starts that learned potentials proposed, and r²SCAN+rVV10, optB88-vdW and RPBE are single points on those structures. optB88-vdW is close kin to rev-vdW-DF2, so their agreement shows little, and RPBE has no dispersion, so it binds large fragments too weakly. A star marks what is adsorbed. Each fragment is alone in its cell on a clean face, where a film that grows is crowded and rough. Energies are electronic, with no zero-point energy unless they say so. The slab is Ir96, with its lowest 64 atoms held, in a cell of 1.03 nm² by 27.5 Å, with a dipole correction. Its k-mesh is 2×2 shifted for structures and 3×3 shifted for energies, which are extrapolated from a Gaussian smearing of 0.2 eV. Each energy had a search for lower electronic states. rev-vdW-DF2's also tested for a magnet, and the other methods have spin only where it found one. Wavenumbers are with the slab held still, so by the reduced mass the stretch of a bond to one of its atoms is too low, by up to about half where that atom is much the lighter. Reactants and products are each at their lowest found, and apart, from runs that aren't among those timed here. Atoms count as bonded within 1.22 times the sum of their covalent radii plus 0.1 Å, and hollows of different stacking aren't told apart.", "search": "The learned potential PET-MAD began 18 scans and 40 guesses with the bonds half made, and refined the lowest, which it also tried at 24 other places. Another learned potential climbed from 32 copies of the lowest tops. DFT tried 2 of the lowest paths, and a lower one may exist. Moves between sites and conformers are taken to be faster than the step. One calculator jumped between all these structures, which is the likely cause of any warning on its trajectory's energy.", "known_errors": ["Against 15 barriers of small molecules on Ru, Rh, Ir and NiAl, derived from measurements (three are those of functionals that match molecular beams, one of them RPBE), the mean absolute error was 0.41 eV (46% of the mean size) in rev-vdW-DF2, 0.50 (55%) in r²SCAN+rVV10, 0.35 (39%) in optB88-vdW and 0.16 (18%) in RPBE. On average rev-vdW-DF2 put the 7 from the gas 0.56 eV (77%) too low, the 5 splittings on the surface 0.29 eV (31%) too low and the 3 recombinations 0.28 eV (22%) too high. In rev-vdW-DF2, 29 differences between them of over 0.2 eV (0.87 on average) were 58% off, and 86% had the right sign. So rev-vdW-DF2 missed our pass mark (0.2 eV and 25%, with differences under 50% off and 85% right in sign). RPBE met it. Trends between faces are barely tested. No measured case had a halogen, a precursor or a large ligand, or was on Mo or a silicide.", "No measured case had B, Si, P, a bare cluster or a C–C scission, and the error in an energy of formation grows with each atom.", "A random 162 steps were searched again on PET-MAD alone, about three times as hard and from another seed. In rev-vdW-DF2 its top was over 0.1 eV lower (about 14% of a typical barrier) in 24, and that much higher in 11. Only 10 of the lower ones were converged saddles that lead to the products, and those were at most 0.5 eV lower.", "As a test of the program alone, VASP made r²SCAN+rVV10 single points on the same structures for 1099 steps of smaller fragments without spin. Its barriers differed from our DFT code's by a mean 0.004 eV (0.6% of their mean size), and by at most 0.03."], "outcome": "The top is a saddle that was converged on DFT's forces, with a negative curvature along its mode. DFT relaxations from its two sides gave the structures before and after it. Those could stop at 0.05 eV/Å, so either may be a shelf and no true minimum.", "top_above_the_reactants_eV": {"rev-vdW-DF2": 0.8, "r²SCAN+rVV10": 0.72, "optB88-vdW": 0.85, "RPBE": 1.03, "range": "0.31 eV, 36% of their mean size (0.13 eV without RPBE)"}, "reaction_energy_eV": {"rev-vdW-DF2": -0.45, "r²SCAN+rVV10": -0.72, "optB88-vdW": -0.45, "RPBE": -0.33, "range": "0.39 eV, 80% of their mean size (0.27 eV without RPBE)", "signs": "agree"}, "rates": {"about": "By transition-state theory, at kT/h over the highest in free energy of the top and the two sides, with no tunnelling, diffusion or count of equivalent paths. Where two fragments meet, a constant is per site, and is to be multiplied by both coverages. The adsorbate's atoms vibrate harmonically on a rigid slab, with imaginary modes and those under 50 cm⁻¹ raised to that, which understates the entropy of what is loosely bound.", "°C": [200, 300, 400], "forward": {"rev-vdW-DF2_zero_point_change_to_the_top_eV": -0.08, "rev-vdW-DF2_prefactor_over_the_top_at_300_°C_per_s": "2.9e+12", "log10_rate_constant_per_s": {"rev-vdW-DF2": [4.8, 6.2, 7.1], "r²SCAN+rVV10": [5.6, 6.8, 7.7], "optB88-vdW": [4.2, 5.7, 6.8], "RPBE": [2.3, 4.1, 5.4], "range": [3.3, 2.7, 2.3], "range_without_RPBE": [1.4, 1.1, 0.9]}}, "backward": {"rev-vdW-DF2_zero_point_change_to_the_top_eV": -0.03, "rev-vdW-DF2_prefactor_over_the_top_at_300_°C_per_s": "8.5e+11", "log10_rate_constant_per_s": {"rev-vdW-DF2": [-1.1, 1.2, 2.8], "r²SCAN+rVV10": [-3.1, -0.5, 1.4], "optB88-vdW": [-1.6, 0.7, 2.4], "RPBE": [-2.3, 0.2, 1.9], "range": [2.0, 1.7, 1.4], "range_without_RPBE": [2.0, 1.7, 1.4]}}}, "in_rev-vdW-DF2": {"apart": {"NCCN*": "N to 2 Ir; C to 2 Ir", "CN*": "C to 2 Ir; N to 1 Ir"}, "along_the_path": {"before": {"eV_against_the_top_on_the_structures_mesh": -0.66, "parting_C2–C3_Å": 1.43, "bonded": "N to 1 Ir; C to 1 Ir; C to 2 Ir; N to 2 Ir"}, "top": {"eV_against_the_top_on_the_structures_mesh": 0.0, "parting_C2–C3_Å": 1.8, "bonded": "N to 1 Ir (×2); C to 2 Ir (×2)"}, "after": {"eV_against_the_top_on_the_structures_mesh": -1.1, "parting_C2–C3_Å": 3.13, "bonded": "N to 1 Ir (×2); C to 2 Ir (×2)"}}, "at_the_top": {"bonds_to_the_slab_Å": {"N1–Ir(s)": [2.15], "C2–Ir(s)": [2.02, 2.38], "C3–Ir(s)": [2.0, 2.4], "N4–Ir(s)": [2.13]}, "own_bonds_Å": {"N1–C2": 1.24, "C2–C3": 1.8, "C3–N4": 1.24}, "bader_charge_e": -0.88, "bader_charges_e": {"N1": -1.03, "C2": 0.59, "C3": 0.59, "N4": -1.03}, "work_function_eV": {"clean": 5.75, "with_it": 6.12}, "d_band_centre_of_the_bonded_atoms_when_clean_eV": -2.13, "largest_move_of_a_slab_atom_Å": 0.14, "wavenumbers_cm-1": "512i 130 191 227 295 318 339 370 434 534 1501 1586", "structure_Å": "N1 0.00 0.00 2.16; C2 -0.88 -0.74 1.70; C3 -2.66 -0.49 1.71; N4 -3.51 -1.28 2.15; Ir(s) 0.31 0.57 0.11; Ir(s) -1.05 -1.89 0.04; Ir(s) -2.54 0.63 0.06; Ir(s) -3.86 -1.84 0.13"}}, "run_times": ["a search for a fragment's poses with the learned potential PET-MAD (100 atoms): 506 s on 16 vCPUs (AMD EPYC).", "a search for a step's saddles with the learned potential PET-MAD (100 atoms): 1,608 s on 16 vCPUs (Intel Xeon).", "rev-vdW-DF2 search for a saddle and its ends in our DFT code, with the learned potential PET-MAD choosing the steps (100 atoms): 878 s on 16 vCPUs (AMD EPYC).", "rev-vdW-DF2 relaxation of a slab in our DFT code (96 atoms): 58 s on 16 vCPUs (AMD EPYC).", "rev-vdW-DF2 single point on a slab in our DFT code, with a search for lower electronic states, 3 runs (96 to 100 atoms): 30 to 562 s each on 16 vCPUs (AMD EPYC).", "r²SCAN+rVV10 single point on a slab in our DFT code, with a search for lower electronic states, 2 runs (96 to 100 atoms): 206 to 233 s each on 16 vCPUs (AMD EPYC).", "optB88-vdW single point on a slab in our DFT code, with a search for lower electronic states, 2 runs (96 to 100 atoms): 52 to 76 s each on 16 vCPUs (AMD EPYC).", "RPBE single point on a slab in our DFT code, with a search for lower electronic states, 2 runs (96 to 100 atoms): 39 to 72 s each on 16 vCPUs (AMD EPYC).", "searches for saddles and their ends with a learned potential, and not DFT (100 atoms): 5 s on one shared H100.", "rev-vdW-DF2 force constants of an adsorbate by finite differences in our DFT code (100 atoms): 878 s on 16 vCPUs (AMD EPYC)."]}